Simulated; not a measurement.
{"formula": "Ta4AuZnC2", "space_group": "P-6m2", "property": "orbital make-up of the electronic states", "method": {"name": "r²SCAN, with Löwdin's projections of the states", "program": "our DFT code", "known_error": "In our tests on 61 crystals, our DFT code and VASP agreed within 0.05 eV on a centre and 1 point on a share nine times in ten, but another choice of orbitals often changes a share by 10 to 60% of itself, and typically moves a centre by 0.1 eV, or by 0.3 for an early metal's d and 0.7 for a metal's p."}, "notes": ["Our DFT code projects the states on free atoms' orbitals, made orthogonal by Löwdin's method, and our own script averages over energy, so counts and shares are approximate.", "A shell's centre is the mean energy of the middle 80% of its filled states, over all its element's atoms, and its marks are the means around their 10% and 90% points. Its count includes its share of the bonds, so a formally empty shell has one too.", "In our tests against measurement (in arXiv:1505.05245 and arXiv:2007.11150), r²SCAN put the d states of Zn and Cd 1.6 to 3.2 eV too high.", "Energies are from the Fermi level, and states are counted down to −12 eV, or −17 for Ta 5d, Zn 3d and C 2p. A shell may have gaps between its marks, so its centre is a mean and needn't be a level. Weight in a distant band can pull a mark far out, and the centre too.", "Densities of states are of both spins, and are converged to about 5%, except beside narrow peaks and in dips. Those at the Fermi level are averaged over about 0.1 eV, so beside a steep edge they take in its tail.", "The rest of the states lies in shells that aren't named, such as most elements' outer s, or in no orbital, as between the atoms. Most metals' empty p shells aren't projected on, so their neighbours' counts and shares take in part of that weight.", "These states are calculated without spin–orbit coupling, which would split Au 5d and Ta 5d."], "structure": {"cell": {"a": 3.124, "c": 13.7}, "sites": [["Ta", "2g", 0, 0, 0.3406], ["Ta", "2h", "1/3", "2/3", 0.1644], ["Au", "1a", 0, 0, 0], ["Zn", "1d", "1/3", "2/3", 0.5], ["C", "2i", "2/3", "1/3", 0.2527]], "relaxed_in": "r²SCAN", "starting_structure": "a calculated one from the Open Quantum Materials Database"}, "values": {"filled_shells": {"Ta 5d": {"electrons_per_atom": 4.0, "centre_eV": -3.39, "lower_mark_eV": -8.3, "upper_mark_eV": -0.7}, "Au 5d": {"electrons_per_atom": 9.5, "centre_eV": -5.03, "lower_mark_eV": -6.3, "upper_mark_eV": -3.1}, "Zn 3d": {"electrons_per_atom": 9.9, "centre_eV": -6.93, "lower_mark_eV": -7.2, "upper_mark_eV": -6.6}, "C 2p": {"electrons_per_atom": 3.3, "centre_eV": -5.18, "lower_mark_eV": -7.1, "upper_mark_eV": -3.3}}, "states_at_the_fermi_level_per_eV_per_atom": 0.47, "mean_states_per_eV_per_atom_in_ranges_from_the_fermi_level": {"−1.5 to 0 eV": 0.51, "−0.3 to 0 eV": 0.36, "0 to 0.3 eV": 0.41, "0 to 1.5 eV": 0.39}, "shares_at_the_fermi_level_percent": {"Ta 5d": 75, "Au 5d": 5, "C 2p": 5, "Zn 3d": 1, "the rest": 15}, "states_at_the_fermi_level_per_eV_per_atom_of_its_element": {"Ta 5d": 0.7, "Au 5d": 0.19, "Zn 3d": 0.022, "C 2p": 0.087}}, "ground_state": {"method": "r²SCAN", "program": "our DFT code", "energy_above_hull_meV_per_atom": 114, "magnetic_order": "none"}, "notes_on_the_results": {"notes": ["Within 1.5 eV of the Fermi level the density of states, per eV and atom and averaged over about 0.1 eV, is highest (0.84) at −1.45 eV. It stays above half of that from −1.83 to −1.02 eV, which reaches beyond those 1.5 eV. Within 1.5 eV of the Fermi level it is lowest (0.16) at +0.70 eV."]}, "run_times": {"this_property": ["Our DFT code, r²SCAN single point with density of states (8 atoms, 507 k-points, 2,880-point k-mesh for the density of states): 51 s on 4 vCPUs (Intel Xeon)."]}}